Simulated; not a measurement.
{"formula": "Sc2AlCrO6", "space_group": "R3", "property": "piezoelectric response", "method": {"name": "r²SCAN+U (U = 1 eV on Cr), from the Berry phases and stresses of strained cells, the Born charges and the vibrations at Γ, at 0 K, with those charges from Berry phases, and with the electronic permittivity in HSE06, in its magnetic order", "program": "dft", "known_error": "In our tests of r²SCAN on three crystals like wurtzite, d₃₃ was 2 to 20% from the measured one, and a soft crystal's coefficients, or those whose electrons' and atoms' parts largely cancel, can be much further off; none of those tests was on a magnet."}, "notes": ["The coefficients are the independent ones of one domain, in Voigt's notation, with x along a and y in the plane of a and b. e is for a held strain, and d for a free crystal. Both change sign in the inverted crystal.", "The remaining notes are on the crystal's structure and ground state.", "In our tests on oxides, the gap in r²SCAN with a U missed measured ones by 0.5 eV on average, and was about as often too wide as too narrow.", "r²SCAN+U can choose the wrong magnetic order, or give one to a crystal that really has none."], "caution": "Some of these results are doubtful; see the notes after them.", "values": {"largest_longitudinal_e_C_per_m2": 1.84, "largest_longitudinal_d_pC_per_N": 8.0, "largest_shear_d_pC_per_N": 7.4, "size_of_hydrostatic_d_pC_per_N": 5.7, "largest_longitudinal_g_mV_m_per_N": 54.0, "largest_thickness_coupling_k2_percent": 8.7, "largest_shear_thickness_coupling_k2_percent": 3.9, "largest_clamped_film_e31f_C_per_m2": 0.67, "largest_harvesting_figure_GPa": 3.4, "e_C_per_m2": {"e11": 0.09, "e14": -0.02, "e15": 0.09, "e22": -0.18, "e31": 0.37, "e33": 1.84}, "d_pC_per_N": {"d11": 0.5, "d14": -0.4, "d15": 0.9, "d22": -0.9, "d31": -1.1, "d33": 8.0}, "elastic_constants_GPa": {"C11": 377, "C12": 176, "C13": 124, "C33": 265, "C44": 112, "C14": 3.1, "C15": -12.3}}, "structure": {"cell": {"a": 5.119, "c": 13.447}, "sites": [["Sc", "3a", 0, 0, 0], ["Sc", "3a", 0, 0, 0.4986], ["Al", "3a", 0, 0, 0.2126], ["Cr", "3a", 0, 0, 0.7104], ["O", "9b", 0.0508, 0.3423, 0.281], ["O", "9b", 0.0583, 0.6999, 0.7842]], "relaxed_in": "r²SCAN+U (U = 1 eV on Cr)", "starting_structure": "a calculated one from the Alexandria database"}, "ground_state": {"method": "r²SCAN+U", "program": "dft", "energy_above_hull_meV_per_atom": 52, "magnetic_order": "antiferromagnetic"}, "notes_on_the_results": {"notes": ["Those differ slightly, which adds to the error of any difference between the runs, and can by itself fail a check.", "Perturbation theory here doesn't take r²SCAN with spin, so the electronic permittivity, on which k² and g rest in part, is HSE06's. The field's k-mesh was a little too coarse. So HSE06's response is corrected by half of the change that PBEsol+U shows from that mesh to a converged one, since HSE06's electronic permittivity changed by about that share in our tests. Uncorrected, the mean electronic permittivity is 4.10. In our tests HSE06's electronic permittivity was 5% below the measured one in MnO, and 7 to 25% below PBEsol+U's in four oxides.", "The longitudinal e is largest in size along c, at +1.84 C/m². Of that, −0.13 comes from the electrons with the atoms held, and +1.97 from the atoms' shifts, to which the vibration at 273 cm⁻¹ (64% Sc and 24% O, by kinetic energy) gives +1.84.", "A plate's most nearly longitudinal thickness vibration has a coupling k² of up to 8.7%, with the plate's normal along c. Along it, the static permittivity with the cell held is 15.1, and the stiffness against stretching is 265 GPa. A shear thickness vibration's k² is up to 3.9%, with the normal along (x, y, z) = (0.32, 0.47, 0.82). Its motion is along (x, y, z) = (−0.39, −0.63, 0.68), with an e of 0.72 C/m² in size and a stiffness at zero field of 98.5 GPa. The static permittivity along that normal is 14.7.", "In a film that its substrate holds in the plane, the transverse coefficient e₃₁,f, which is the charge on its faces for a stretch in the plane, is up to 0.67 C/m² in size, with the film's normal along (x, y, z) = (−0.58, −0.58, 0.58). With that normal, e₃₁,f is +0.67 C/m² for a stretch along (x, y, z) = (0.26, 0.55, 0.80), against +0.02 for one across that. Of the +0.67, −0.08 comes from the electrons with the atoms held, and +0.75 from the atoms' shifts, to which the vibration at 273 cm⁻¹ (64% Sc and 24% O, by kinetic energy) gives +0.71. The harvesting figure e₃₁,f²/ε is up to 3.4 GPa, with the normal along (x, y, z) = (−0.58, −0.58, 0.57), where the film's relative permittivity is 14.6.", "In size, the largest longitudinal d is 8.0 pC/N, along c. The largest voltage coefficient g of a plate with electrodes on its faces, which is d over the free crystal's permittivity, both along its normal, is 54.0 mV m/N, along c. The largest shear coefficient of any cut is 7.4 pC/N in size, with the field along (x, y, z) = (0.11, 0.61, 0.79), and the shear in a plane that contains the field. The hydrostatic coefficient, which is the polarisation that an equal pressure on all sides gives, is 5.7 pC/N in size. For a field along the polar axis, in whichever sense gives the larger result, the least of the three principal strain coefficients is −1.1 pC/N.", "For comparison, the crystal was relaxed again and calculated wholly in PBEsol, with a U of 2.8 eV on Cr. Its volume there is 0.7% smaller. Its gap on the k-mesh is then 3.32 eV. That gives a largest longitudinal e of 1.74 C/m² and d of 8.1 pC/N. That relaxation, and any run in PBEsol with phonons or Berry phases, count in this record's times, but not in its values."]}, "run_times": {"this_property": ["r²SCAN+U finite-difference Γ-point phonons with their ground state (20 atoms, 49 k-points, spin-polarised): 2.7 min on 16 vCPUs (AMD EPYC).", "r²SCAN+U single point with Berry-phase polarisation, 26 runs (20 atoms, 5×5×5 k-mesh, spin-polarised): 14 to 61 s each on 16 vCPUs, summing to 13 min.", "HSE06 single point (20 atoms, 16 k-points, spin-polarised): 42 s on 16 vCPUs (Intel Xeon).", "HSE06 DFPT permittivity and Born charges with their ground state (20 atoms, 16 k-points, spin-polarised): 8.4 min on 16 vCPUs (AMD EPYC).", "PBEsol+U single point (20 atoms, 49 k-points, spin-polarised): 22 s on 4 vCPUs (Intel Xeon).", "PBEsol+U single point, 2 runs (20 atoms, 242 k-points, spin-polarised): 22 s each on 16 vCPUs (Intel Xeon).", "PBEsol+U single point with band energies, 4 runs (20 atoms, 242 k-points, spin-polarised): from 7 s (bands at 15 k-points) to 23 s (bands at 48 k-points) on 16 vCPUs, summing to 62 s.", "PBEsol+U DFPT permittivity and Born charges with their ground state (20 atoms, 16 k-points, spin-polarised): 25 s on 16 vCPUs (AMD EPYC).", "PBEsol+U DFPT permittivity and Born charges with their ground state (20 atoms, 49 k-points, further k-points of its own for the field's response, spin-polarised): 11 s on 16 vCPUs (AMD EPYC).", "PBEsol+U relaxation (20 atoms, 49 k-points, spin-polarised, 5 steps): 7 s on 16 vCPUs (AMD EPYC).", "PBEsol+U DFPT Γ-point phonons, permittivity and Born charges with their ground state (20 atoms, 49 k-points, further k-points of its own for the field's response, spin-polarised): 32 s on 16 vCPUs (AMD EPYC).", "PBEsol+U single point with Berry-phase polarisation (20 atoms, 5×5×5 k-mesh, spin-polarised): 22 s on 4 vCPUs (Intel Xeon).", "PBEsol+U single point with Berry-phase polarisation, 4 runs (20 atoms, 5×5×5 k-mesh, spin-polarised): 9 to 20 s each on 16 vCPUs, summing to 53 s.", "Together these used 7.8 vCPU-hours."]}}